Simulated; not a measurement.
{"formula": "Ba5Ca2", "space_group": "I4/mmm", "property": "magnetic moments under pressure", "method": {"name": "r²SCAN, from cells of slightly less and more volume with the shape and atoms relaxed, at 0 K", "program": "dft", "known_error": "In our tests of r²SCAN on three strongly magnetic metals, the net moment's fall with pressure was within 12% of the measured one in two of them, but three times too small in YFe₂, and in 29 crystals whose d ln m/d ln V was 1 or more, another meta-GGA found no magnetic order in half, and typically differed by a factor of two in the rest."}, "caution": "Some of these results are doubtful; see the notes after them.", "structure": {"cell": {"a": 4.915, "c": 34.409}, "sites": [["Ba", "2a", 0, 0, 0], ["Ba", "4e", 0, 0, 0.1567], ["Ba", "4e", 0, 0, 0.4208], ["Ca", "4e", 0, 0, 0.2777]], "relaxed_in": "r²SCAN", "starting_structure": "a calculated one from the Alexandria database"}, "values": {"log_moment_slope_with_log_volume": 1.63, "hydrostatic_bulk_modulus_GPa": 9.2}, "ground_state": {"method": "r²SCAN", "program": "dft", "energy_above_hull_meV_per_atom": 8, "magnetic_order": "ferrimagnetic", "kind_of_order_is_decided_in_this_method": false}, "notes_on_the_results": {"notes": ["With 2% less and more volume (steps of 0.02 in ln V), and the shape and atoms relaxed, in the same magnetic order, the pressure changes by +0.19 and −0.18 GPa, which is a bulk modulus of 9.2 GPa. Each 1% of volume changes a by 0.28% and c by 0.44%.", "The integral of the spin density's size, which is 0.36 μB per atom, changes by −2.58% when squeezed and by +3.94% when stretched, so d ln m/d ln V is 1.63. The net moment changes by −0.023 and +0.044 μB per formula unit.", "Its elastic constants didn't settle whether the structure is mechanically stable, and these results are for it with its symmetry kept.", "The remaining notes are on the crystal's structure and ground state.", "The magnetic order is undecided, since a rougher run with opposed spins, which are slight within the atomic spheres, ended near or below parallel spins and wasn't followed up. DFT often gives a metal weak moments that the real one lacks, so this one's may not be real."]}, "run_times": {"this_property": ["r²SCAN relaxation in a fixed cell, 7 runs (7 atoms, 200 k-points, spin-polarised): from 31 s to 46 s (both of those: 2 steps) on 16 vCPUs (AMD EPYC), summing to 4.2 min."]}}